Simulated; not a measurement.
{"reaction": "[Mo(OH)₄(H₂O)₂] + C₂H₂O₄ ⇌ [Mo(C₂O₄)(OH)₂(H₂O)₂] + 2 H₂O", "what": "Exchange of hydroxide, oxide or water for C₂H₂O₄, to give Mo(IV) with 1 × oxalate, at a net charge of 0", "ligand": {"name": "oxalate", "as_a_neutral_molecule": "C₂H₂O₄", "SMILES_without_its_movable_protons,_and_with_its_donors_numbered": "[O-:1]C(=[O:2])C([O-:3])=[O:4]"}, "about": "An equilibrium in water at 25 °C and infinite dilution, of the sort that decides what wet etches, cleans and polishes dissolve and keep in solution. A complex here has one central atom, and is given in its lowest form found, with whatever number of bound waters that has. Ions and ligands are crossed to fill series, so many of these species would really precipitate, polymerise or react further, or form too slowly to be seen, and none of that is considered.", "series": ["Exchange of hydroxide, oxide or water for C₂H₂O₄, to give M(IV) with 1 × oxalate, at a net charge of 0", "Exchange of hydroxide, oxide or water for L, with a charge of 0, to give Mo(IV) with 1 × L, at a net charge of 0", "Exchange of hydroxide, oxide or water for C₂H₂O₄, to give Mo(IV) with n × oxalate, at a net charge of 0", "Exchange of hydroxide, oxide or water for C₂H₂O₄, to give Mo(IV) with 1 × oxalate, at a net charge of q"], "method": {"solvent": "There are two models of the water, both inside a continuum. The fuller one gives each solute 12 explicit outer waters, beyond any that are bound to its centre. The other has no outer waters. The continuum has no hydrogen bonds, and hydrates small or highly charged ions too weakly, so without outer waters a reaction that neutralises charge is often too favourable by many powers of ten.", "structures": "The learned potential OrbMol-v2, with a cheap continuum and corrections from DFT, searched the number of bound waters, the donors, the protons' places, the shape and the conformation. The lowest forms were then relaxed in B3LYP-D4 by PySCF, in C-PCM water with SMD's radii, with def2-SVP on H to F, def2-TZVP on heavier atoms (less the main groups' f functions), and diffuse functions on N, chalcogens and halogens. They were ranked by their free energy in ωB97M-V, the main method, less 8 kJ/mol for each bound water, which is our estimate of its gain from outer waters. The lowest was given outer waters, as were any close second and any likely form with one or two more bound waters, which may last only among outer ones. The lowest of those was then taken, by that method and the potential's vibrations, or by DFT's own where those were in doubt. It's used in every method. The model with no outer waters uses the form from which that cluster was begun, which needn't be its own lowest. Except under its clusters, a species is described below as it is with no outer waters.", "outer_waters": "The learned potential searched about 250 arrangements of the outer waters on that form, and B3LYP-D4 relaxed the whole of the likeliest cluster in which the solute keeps its protons and ligands. Its vibrations are from one-sided differences of DFT's forces, less the potential's estimate of their anharmonic error. A solute X has the chemical potential of X(H₂O)₁₂, less that of (H₂O)₁₂ at a twelfth of the liquid's concentration. One minimum so stands for the liquid's many arrangements. Bound waters may come off as it relaxes, which leaves more than 12 outer ones, and those further ones are subtracted at water's own chemical potential. The solute's conformation isn't searched again among the waters, so it may keep an inner hydrogen bond that they would really open. A free ligand, or an ion with only water's ligands, usually has the mean of two or three independent searches. Any CCSD(T) value with outer waters is ωB97M-V's, plus what CCSD(T) changes in the reaction without them, in which each proton is for this counted as H₃O⁺ less H₂O. There is none if a species has another form among the waters.", "free_energies": "All methods share the terms for nuclear motion: a rigid rotor with B3LYP-D4's unscaled harmonic vibrations, from differences of its forces, with Grimme's free-rotor entropy for modes under about 100 cm⁻¹. Small imaginary wavenumbers, which waters' nearly free turns often give, count as real. The terms include the spin's multiplicity and the symmetry number, which for a complex and its clusters is that of its donors on the nearest ideal polyhedron, halved if it's chiral and its ligand isn't. A linear complex has the whole molecule's, if that is larger. Other forms, conformers and orbital degeneracy aren't counted. Solutes are at 1 mol/L, and water is the pure liquid.", "stand_ins": "So it searched again, with a closed-shell element standing in for the centre, for the outer waters of [Mo(OH)₄(H₂O)₂], and for the outer waters of [Mo(C₂O₄)(OH)₂(H₂O)₂]. DFT relaxed both results with the real element, and the second was taken if it was clearly lower or a new form.", "energies": "Final energies are single points by PySCF, in the def2-TZVPD basis with density fitting, in SMD's continuum of water at 25 °C, with SMD18's radii for Br and I and at least 2 Å for each metal. Elements past Kr have def2's scalar-relativistic core potentials, and there is no other relativity, no spin–orbit coupling and no counterpoise correction. The second continuum is C-PCM, with 1.2 times the van der Waals radii (1.32 Å for H, and at least 2.4 Å for metals) and no surface tensions. The values in a vacuum are on the same structures. There most ions with two or more negative charges don't bind their last electrons, which only the basis holds in. Open shells are unrestricted. Several fillings of the centre's open shell were tried where its levels lie close.", "water": "With outer waters, a water molecule's chemical potential is the step from (H₂O)₁₂ to (H₂O)₁₃, by the means of about 16 searches of each. Without them, it's that of one molecule in the continuum, at 55.34 mol/L.", "properties": "Charges, spins and Wiberg's bond orders are of ωB97M-V's orbitals in SMD, in intrinsic atomic orbitals that are built on the free atoms' Hartree–Fock orbitals. The frontier levels are that calculation's too, where the lowest empty one is often a diffuse state, and the dipole is about the centre of mass.", "tests": "Of 464 species that were searched again with twice the starts, 13 came out over 14 kJ/mol lower with outer waters, which is 2.5 powers of ten in a constant, and 13 as much higher. The largest fall was 25 kJ/mol. Of 925 searches of outer waters on ions that had several, 1 ended over 25 kJ/mol above their middle one, or the lower of two. Such a stray is left out, but wouldn't be noticed in a complex with a ligand, which nearly always has only one. In 189 reactions with no outer waters, ωB97M-V/def2-QZVPPD was 2.9 kJ/mol from the main method on average (4.2% of their free energies' mean size). In 189 reactions with no outer waters, ωB97M-V by Psi4 was 0.9 kJ/mol from the main method on average (1.3% of their free energies' mean size).", "runs": "The runs below include those on rival forms, whose warnings needn't apply to the forms that are used."}, "results": [{"model": "with 12 outer waters", "equation": "[Mo(OH)₄(H₂O)₂] + C₂H₂O₄ ⇌ [Mo(C₂O₄)(OH)₂(H₂O)₂] + 2 H₂O", "known_error": "We found too few measured constants of this sort to check it. As a rough guide, this is the check of our binding constants. Against 553 binding constants that were measured, or follow from measured constants, ωB97M-V's values with 12 outer waters were 2.5 powers of ten off on average (50% of their mean size), with a mean error of +1.8.", "scatter": "Independent searches of one solute's outer waters scatter by about 6 kJ/mol, which here is a standard deviation of about 1.4 in the value.", "log₁₀ K of exchange": {"ωB97M-V": 11.6, "PBE0-D3(BJ)": 13.0, "r²SCAN-D4": 10.6}, "agreement": "The 3 methods agree in sign, and span 2.4, or 21% of ωB97M-V's value. They share the structures and the model of the water, whose errors aren't in that spread."}, {"model": "with no outer waters", "equation": "[Mo(OH)₄(H₂O)₂] + C₂H₂O₄ ⇌ [Mo(C₂O₄)(OH)₂(H₂O)₂] + 2 H₂O", "known_error": "We found too few measured constants of this sort to check it. As a rough guide, this is the check of our binding constants. Against 553 binding constants that were measured, or follow from measured constants, ωB97M-V's values with no outer waters were 9.3 powers of ten off on average (185% of their mean size), with a mean error of +9.3.", "log₁₀ K of exchange": {"ωB97M-V": 14.4, "PBE0-D3(BJ)": 15.0, "r²SCAN-D4": 14.4, "LC-ωPBE-D3(BJ)": 15.4}, "agreement": "The 4 methods agree in sign, and span 1.0, or 7% of ωB97M-V's value. They share the structures and the model of the water, whose errors aren't in that spread.", "in_another_continuum": {"ωB97M-V in C-PCM": 12.7}}], "free_energy's_parts_kJ_per_mol": {"ωB97M-V energy in a vacuum": 27.7, "ωB97M-V SMD solvation": -100.5, "B3LYP-D4 nuclear motion, with spin and symmetry": -9.5, "total with no outer waters": -82.3, "ωB97M-V change to the model with outer waters": 16.0, "total with 12 outer waters": -66.3}, "species": [{"species": "[Mo(OH)₄(H₂O)₂]", "spin": "triplet", "spins_tried": ["triplet", "singlet"], "ωB97M-V_⟨S²⟩": 2.008, "coordination_number": 6, "shape": "distorted octahedral", "opposite_each_other": ["H₂O and OH", "H₂O and OH", "OH and OH"], "bonds_to_the_centre": [{"donor": "OH", "B3LYP-D4_lengths_Å": [1.922, 1.964, 1.965, 2.004], "ωB97M-V_bond_orders": [0.83, 0.73, 0.72, 0.67]}, {"donor": "H₂O", "B3LYP-D4_lengths_Å": [2.243, 2.336], "ωB97M-V_bond_orders": [0.25, 0.21]}], "ωB97M-V_charges_e": {"Mo": 1.69, "OH, on average": -0.5, "H₂O, on average": 0.15}, "ωB97M-V_spin_on_the_centre": 1.86, "most_positive_proton": {"on": "O", "ωB97M-V_charge_e": 0.439, "B3LYP-D4_bond_length_Å": 0.972}, "ωB97M-V_levels_eV": {"highest filled": -8.142, "lowest empty": 0.595}, "ωB97M-V_dipole_D": 12.81, "ωB97M-V_SMD_solvation_energy_kJ_per_mol": -195.0, "B3LYP-D4_zero_point_energy_kJ_per_mol": 265.1, "symmetry_number": 2, "searched": {"relaxations by the learned potential": 660, "constitutions ranked by DFT": 36, "forms that DFT began to relax": 19}, "other_forms": [{"form": "[Mo(OH)₄(H₂O)]", "spin": "triplet", "shape": "trigonal bipyramidal", "donors": {"OH": 4, "H₂O": 1}, "free_energy_above_it_with_no_outer_waters_kJ_per_mol": {"ωB97M-V": -6.7, "PBE0-D3(BJ)": -12.8, "r²SCAN-D4": -6.5, "LC-ωPBE-D3(BJ)": -9.7}}, {"form": "[MoO(OH)₂(H₂O)₂]", "spin": "singlet", "shape": "square pyramidal", "donors": {"H₂O": 2, "OH": 2, "O": 1}, "free_energy_above_it_with_no_outer_waters_kJ_per_mol": {"ωB97M-V": 14.5, "PBE0-D3(BJ)": 26.6, "r²SCAN-D4": 43.4, "LC-ωPBE-D3(BJ)": 31.9}}], "forms_compared_with_outer_waters": {"about": "Each is from its own search, and as DFT left it. Their free energies are by ωB97M-V and the learned potential's vibrations, and are unsure by about 10 kJ/mol. ", "forms": [{"form": "[Mo(OH)₄(H₂O)₂]", "spin": "triplet", "shape": "octahedral", "donors": {"OH": 4, "H₂O": 2}, "free_energy_kJ_per_mol": 0}, {"form": "[Mo(OH)₄(H₂O)]", "spin": "triplet", "shape": "trigonal bipyramidal", "donors": {"OH": 4, "H₂O": 1}, "free_energy_kJ_per_mol": 23}]}, "its_clusters_with_outer_waters": [{"hydrogen_bonds_given_to_the_outer_waters": 7, "hydrogen_bonds_taken_from_them": 7, "ωB97M-V_charge_on_them_e": -0.03, "B3LYP-D4_bonds_to_the_centre_Å": {"OH": [1.901, 1.989, 1.991, 2.037], "H₂O": [2.216, 2.295]}, "ωB97M-V_chemical_potential_less_that_with_no_outer_waters_kJ_per_mol": -21.1}, {"hydrogen_bonds_given_to_the_outer_waters": 7, "hydrogen_bonds_taken_from_them": 6, "ωB97M-V_charge_on_them_e": 0.01, "B3LYP-D4_bonds_to_the_centre_Å": {"OH": [1.936, 1.955, 1.976, 2.065], "H₂O": [2.17, 2.289]}, "ωB97M-V_chemical_potential_less_that_with_no_outer_waters_kJ_per_mol": -24.9}]}, {"species": "C₂H₂O₄", "spin": "singlet", "the_ligands'_movable_protons_are_on": {"carboxyl O": 2}, "most_positive_proton": {"on": "O", "ωB97M-V_charge_e": 0.444, "B3LYP-D4_bond_length_Å": 0.978}, "ωB97M-V_most_negative_donor's_charge_e": -0.55, "ωB97M-V_levels_eV": {"highest filled": -10.83, "lowest empty": 0.26}, "ωB97M-V_dipole_D": 4.28, "ωB97M-V_SMD_solvation_energy_kJ_per_mol": -45.9, "B3LYP-D4_zero_point_energy_kJ_per_mol": 126.8, "symmetry_number": 1, "searched": {"relaxations by the learned potential": 176, "constitutions ranked by DFT": 1, "forms that DFT began to relax": 4}, "its_clusters_with_outer_waters": [{"hydrogen_bonds_given_to_the_outer_waters": 2, "hydrogen_bonds_taken_from_them": 3, "ωB97M-V_charge_on_them_e": 0.19, "ωB97M-V_chemical_potential_less_that_with_no_outer_waters_kJ_per_mol": -1.9}, {"hydrogen_bonds_given_to_the_outer_waters": 2, "hydrogen_bonds_taken_from_them": 2, "ωB97M-V_charge_on_them_e": 0.16, "ωB97M-V_chemical_potential_less_that_with_no_outer_waters_kJ_per_mol": -6.9}, {"hydrogen_bonds_given_to_the_outer_waters": 2, "hydrogen_bonds_taken_from_them": 4, "ωB97M-V_charge_on_them_e": 0.23, "ωB97M-V_chemical_potential_less_that_with_no_outer_waters_kJ_per_mol": -8.8}]}, {"species": "[Mo(C₂O₄)(OH)₂(H₂O)₂]", "spin": "triplet", "spins_tried": ["triplet", "singlet"], "ωB97M-V_⟨S²⟩": 2.009, "coordination_number": 6, "shape": "distorted octahedral", "opposite_each_other": ["H₂O and OH", "H₂O and carboxyl O of C₂O₄", "OH and carboxyl O of C₂O₄"], "bonds_to_the_centre": [{"donor": "carboxyl O of C₂O₄", "B3LYP-D4_lengths_Å": [2.068, 2.07], "ωB97M-V_bond_orders": [0.47, 0.48]}, {"donor": "OH", "B3LYP-D4_lengths_Å": [1.896, 1.909], "ωB97M-V_bond_orders": [0.93, 0.87]}, {"donor": "H₂O", "B3LYP-D4_lengths_Å": [2.17, 2.257], "ωB97M-V_bond_orders": [0.32, 0.26]}], "ωB97M-V_charges_e": {"Mo": 1.72, "C₂O₄": -1.32, "H₂O, on average": 0.18, "OH, on average": -0.38}, "ωB97M-V_spin_on_the_centre": 1.88, "most_positive_proton": {"on": "O", "ωB97M-V_charge_e": 0.448, "B3LYP-D4_bond_length_Å": 0.974}, "ωB97M-V_levels_eV": {"highest filled": -8.892, "lowest empty": -0.217}, "ωB97M-V_dipole_D": 24.96, "ωB97M-V_SMD_solvation_energy_kJ_per_mol": -279.8, "B3LYP-D4_zero_point_energy_kJ_per_mol": 270.3, "symmetry_number": 0.5, "searched": {"relaxations by the learned potential": 440, "constitutions ranked by DFT": 52, "forms that DFT began to relax": 18}, "other_forms": [{"form": "[MoO(C₂O₄)(H₂O)₃]", "spin": "singlet", "shape": "octahedral", "donors": {"carboxyl O of C₂O₄": 2, "H₂O": 3, "O": 1}, "free_energy_above_it_with_no_outer_waters_kJ_per_mol": {"ωB97M-V": -7.4, "PBE0-D3(BJ)": 15.2, "r²SCAN-D4": 31.9, "LC-ωPBE-D3(BJ)": 12.6}}, {"form": "[MoO(C₂O₄)(H₂O)₂]", "spin": "singlet", "shape": "square pyramidal", "donors": {"carboxyl O of C₂O₄": 2, "H₂O": 2, "O": 1}, "free_energy_above_it_with_no_outer_waters_kJ_per_mol": {"ωB97M-V": -0.9, "PBE0-D3(BJ)": 16.0, "r²SCAN-D4": 38.1, "LC-ωPBE-D3(BJ)": 16.4}}], "B3LYP-D4_harmonic_wavenumbers_cm⁻¹": "65 71 86 114 123 142 160 162 185 219 222 234 295 319 337 343 359 380 394 417 444 482 538 587 616 642 657 683 763 793 848 873 904 1257 1369 1578 1589 1709 1731 3716 3722 3726 3738 3790 3815", "B3LYP-D4_atoms_Å": "Mo 0.000 0.000 0.000; O -0.411 1.570 1.282; C -1.466 2.292 1.036; O -1.810 3.275 1.671; C -2.292 1.784 -0.190; O -1.767 0.753 -0.772; O -3.327 2.343 -0.526; O -1.095 -0.946 1.732; O -0.318 -1.711 -0.785; O 1.030 0.966 -1.266; O 1.822 -0.659 0.978; H -0.946 -1.896 1.876; H -0.993 -0.517 2.598; H 0.173 -2.468 -0.420; H 1.999 0.874 -1.238; H 2.596 -0.845 0.417; H 1.741 -1.410 1.592", "forms_compared_with_outer_waters": {"about": "Each is from its own search, and as DFT left it. Their free energies are by ωB97M-V and the learned potential's vibrations, and are unsure by about 10 kJ/mol. ", "forms": [{"form": "[Mo(C₂O₄)(OH)₂(H₂O)₂]", "spin": "triplet", "shape": "octahedral", "donors": {"carboxyl O of C₂O₄": 2, "H₂O": 2, "OH": 2}, "free_energy_kJ_per_mol": 0}, {"form": "[MoO(C₂O₄)(H₂O)₃]", "spin": "singlet", "shape": "octahedral", "donors": {"carboxyl O of C₂O₄": 2, "H₂O": 3, "O": 1}, "free_energy_kJ_per_mol": 13}]}, "its_clusters_with_outer_waters": [{"hydrogen_bonds_given_to_the_outer_waters": 4, "hydrogen_bonds_taken_from_them": 5, "ωB97M-V_charge_on_them_e": 0.13, "B3LYP-D4_bonds_to_the_centre_Å": {"carboxyl O of C₂O₄": [2.088, 2.091], "OH": [1.918, 1.921], "H₂O": [2.109, 2.174]}, "ωB97M-V_chemical_potential_less_that_with_no_outer_waters_kJ_per_mol": -30.9}], "the_first_cluster's_B3LYP-D4_atoms_Å": "Mo 0.000 0.000 0.000; O -0.034 1.586 1.357; C -0.963 2.480 1.226; O -1.062 3.497 1.900; C -1.988 2.155 0.095; O -1.721 1.057 -0.541; O -2.931 2.899 -0.131; O -1.074 -0.843 1.692; O -0.535 -1.572 -0.961; O 1.027 0.992 -1.285; O 1.818 -0.871 0.620; H -1.648 -1.639 1.527; H -0.556 -1.024 2.535; H -0.141 -2.419 -0.683; H 1.978 0.790 -1.325; H 2.492 -0.221 0.999; H 1.797 -1.695 1.191; O 0.365 -1.358 3.852; H 0.886 -0.520 3.880; H 0.943 -2.009 3.397; O 2.912 3.498 0.999; H 2.411 3.750 1.809; H 2.262 3.609 0.267; O 1.375 4.010 3.312; H 1.548 3.117 3.671; H 0.500 3.908 2.881; O 1.665 -3.058 2.088; H 2.460 -3.602 2.188; H 0.973 -3.641 1.668; O -0.297 -4.525 0.978; H -1.149 -4.029 1.031; H -0.176 -4.727 0.038; O 3.461 0.900 1.611; H 4.432 0.739 1.571; H 3.304 1.834 1.309; O 1.550 1.129 3.615; H 0.901 1.316 2.903; H 2.377 0.986 3.102; O -3.188 -2.161 -1.310; H -2.236 -1.904 -1.345; H -3.298 -2.831 -2.001; O 0.979 3.715 -1.002; H 1.266 4.133 -1.827; H 0.930 2.752 -1.204; O 6.176 0.430 1.518; H 6.437 -0.109 0.754; H 6.493 -0.069 2.287; O -2.581 -3.000 1.184; H -2.970 -2.792 0.295; H -3.320 -3.222 1.770; O -2.142 0.720 -3.310; H -1.514 0.009 -3.507; H -2.054 0.854 -2.343"}], "run_times": ["a search by a learned potential (OrbMol-v2, with a cheap continuum), with single points by B3LYP-D4 in C-PCM water in PySCF, 4 runs (3 to 15 atoms): 18 to 249 s each on 8 vCPUs (AMD EPYC).", "relaxation of the likeliest forms by B3LYP-D4 in C-PCM water, in PySCF, 6 runs (15 to 20 atoms): 93 to 1,053 s each on 8 vCPUs (AMD EPYC, Intel Xeon).", "a search by a learned potential (OrbMol-v2, with a cheap continuum), with single points and forces by B3LYP-D4 in C-PCM water in PySCF, 3 runs (15 atoms): 194 to 299 s each on 8 vCPUs (AMD EPYC).", "relaxation of the likeliest forms by B3LYP-D4 in C-PCM water, in PySCF, 2 runs (3 to 8 atoms): 17 to 76 s each on 4 vCPUs (AMD EPYC).", "vibrations by B3LYP-D4 in C-PCM water, in PySCF, 3 runs (3 to 12 atoms): 5 to 328 s each on 4 vCPUs (AMD EPYC, Intel Xeon).", "def2-TZVPD single points in PySCF, in four functionals in SMD water, and in ωB97M-V also in C-PCM and a vacuum, 21 runs (3 to 20 atoms): 11 to 1,222 s each on 4 vCPUs (AMD EPYC, Intel Xeon).", "vibrations by B3LYP-D4 in C-PCM water, in PySCF, 5 runs (12 to 17 atoms): 169 to 497 s each on 16 vCPUs (AMD EPYC, Intel Xeon).", "a search of outer waters by a learned potential (OrbMol-v2, with a cheap continuum), 9 runs (44 to 53 atoms): 441 to 2,583 s each on 32 vCPUs (AMD EPYC, Intel Xeon).", "relaxation with outer waters by B3LYP-D4 in C-PCM water, in PySCF, 15 runs (44 to 53 atoms): 292 to 2,470 s each on 16 vCPUs (AMD EPYC, Intel Xeon).", "a search of outer waters by a learned potential (OrbMol-v2, with a cheap continuum), with a closed-shell stand-in for the centre, 6 runs (48 to 53 atoms): 566 to 1,731 s each on 32 vCPUs (AMD EPYC, Intel Xeon).", "def2-TZVPD single points in PySCF, in three functionals in SMD water, 7 runs (44 to 51 atoms): 649 to 1,326 s each on 16 vCPUs (AMD EPYC, Intel Xeon).", "vibrations with outer waters by B3LYP-D4 in C-PCM water, in PySCF, 12 runs (44 to 53 atoms): 1,257 to 3,260 s each on 32 vCPUs (AMD EPYC, Intel Xeon).", "a search by a learned potential (OrbMol-v2, with a cheap continuum), with single points and forces by B3LYP-D4 in C-PCM water in PySCF, 2 runs (20 to 23 atoms): 422 to 848 s each on 16 vCPUs (AMD EPYC).", "def2-TZVPD single points in PySCF, in three functionals in SMD water, 2 runs (53 atoms): 849 to 1,202 s each on 32 vCPUs (AMD EPYC)."]}